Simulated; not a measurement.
{"what": "One Xe atom of 6.8 eV hits bare Pt(111), at 30° from the normal, as an ion from a plasma would", "aimed_at": "point 12 of an evenly scattered sequence, travelling at 215° from the x axis", "series": "Other records change one of the energy, the projectile, the angle, the aim and the surface.", "method": "Born–Oppenheimer dynamics on r²SCAN forces from plane-wave PAW DFT in VASP, at a cutoff of 400 eV, with the PAW files Pt and Xe_GW, the Γ point, Gaussian smearing of 0.2 eV and no dipole correction. Our script moved the atoms by velocity Verlet, with a varying time step. The slab was relaxed in r²SCAN, to forces of 0.02 eV/Å, and starts at rest, with no thermal or zero-point motion. The Xe arrives as a neutral atom with 6.8 eV far from the surface, and stands for an ion that has been neutralised on its way in. The atoms at the slab's back are on weak springs, with friction and a mass of at least 16 daltons, so that they take up the shock as a deep solid would. Atoms over 5.5 Å to the side of the first contact have a weaker friction, which takes up what would have spread sideways, unless the projectile has touched them or they're off their sites. Spin-polarised states are tried as atoms come loose, but only for H and for those with two or more unpaired electrons when free, and not always for fast ones, which can be taken out from 1 Å beyond a bond's length. If a trial's state is lower, and the atom or group that gains the moment is loose, that gets the difference back as motion, having been pulled back by too high a state. Otherwise the difference is lost. Whatever comes clear of the slab is taken out of the cell, and its energy is corrected for the rest of its way by calculating it and the slab apart. The run ends 60 fs after the last atom had 1 eV or was on its way out, or at a limit of time or steps. It goes on for up to 510 fs after the hardest collision while a halogen, or a projectile heavier than He, is driven in and most of the energy is potential, since it may then rebound. If a bond has changed, an atom other than H is over 2 Å from its place, or the slab has gained or lost an atom, it's then relaxed with its back held, which is a sudden quench.", "surface": "The slab was cut from the bulk crystal, with 5 atomic layers. The lowest 2 are held at the bulk's places. For this impact it was repeated sideways, to 2.33 times the area. The cell is Pt₁₄₀, over 187 Å², and 9.0 Å thick. Here only 28 atoms count as its back, and the rest are free.", "known_errors": "This is one trajectory, and no yield or mean. The first collision changes smoothly with the aim and the energy, but what leaves and what damage stays can change wholly with a shift of a few tenths of an Å, as a real surface's vibrations would bring. The surface is undamaged, where one under a plasma is soon disordered. The electrons stay in their ground state, so an ion's neutralisation energy and any heating of the electrons are left out. The usual cells' sizes and frictions were tested with the learned potential NEP89 and a ZBL repulsion, on 780 impacts of Ar at 25 to 75 eV on 13 surfaces, against cells of about 800 to 1,500 atoms, which for the amorphous ones were wider but no deeper. The projectile's fate was the same in 97%, and the energy that it kept differed by a mean 0.4% of the impact's. Where either cell lost an atom off its top, both lost as many in about 70%. The counts of broken bonds differed by 28% of their mean. In r²SCAN this method passed our check against measured scattering and trapping of noble gases on Pt and W, which doesn't test damage or sputtering. For Xe of 4 to 14 eV on Pt(111), the 89 of 96 trajectories that left at the measured angles lost a mean 47% of their energy, against 53% measured at 800 K (Rettner, Barker and Bethune, Phys. Rev. Lett. 67, 2183 (1991), read off a later replot). Their mean error was 11% of the loss, and 34% of its larger changes, of which 94% had the right sign. That met the mark that we had set beforehand. Of He atoms of 8, 15 and 25 eV on W(100), in a narrower cell of 64 atoms with the c(2×2) reconstruction, 0 of 32, 4 of 32, 9 of 32 weren't reflected, which a thin slab and a short run overstate, against 1%, 6%, 20% measured (van Gorkum and Kornelsen, Radiat. Eff. 52, 25 (1980)). That met the mark that we had set beforehand.", "depths": "Depths count down from the host's top, which is the highest atom of its own elements in the slab at rest, outside any loose molecule, and are negative above that. Bonds are judged by distance.", "first_atoms_near_the_line_of_flight_in_r²SCAN": [{"atom": "Pt", "depth_Å": 0.0, "off_the_line_by_Å": 0.97, "bonded_to": "9 Pt", "its_shortest_bond_Å": 2.77, "Bader_charge_e": -0.05}, {"atom": "Pt", "depth_Å": 0.0, "off_the_line_by_Å": 1.6, "bonded_to": "9 Pt", "its_shortest_bond_Å": 2.77, "Bader_charge_e": -0.05}, {"atom": "Pt", "depth_Å": 2.33, "off_the_line_by_Å": 1.4, "bonded_to": "12 Pt", "its_shortest_bond_Å": 2.77, "Bader_charge_e": 0.04}, {"atom": "Pt", "depth_Å": 2.33, "off_the_line_by_Å": 1.35, "bonded_to": "12 Pt", "its_shortest_bond_Å": 2.77, "Bader_charge_e": 0.04}], "outcome_in_r²SCAN": "The Xe is reflected, and keeps 2.77 eV (40.7% of its energy). Nothing else leaves within 393 fs. No bond is left broken or new.", "the_trajectory_in_r²SCAN": {"fs": 393, "steps": 74, "the_projectile's_greatest_depth_Å": -1.89, "its_closest_approaches_Å": {"Pt": 2.09}, "what_came_clear": [{"what": "Xe", "through": "the top", "clear_after_fs": 333, "kinetic_energy_far_away_eV": 2.77, "degrees_from_the_normal": 53, "turned_by_degrees": 99, "cost_of_the_rest_of_its_way_when_taken_out_eV": 0.04}], "greatest_kinetic_energy_of_one_of_the_slab's_atoms_eV": {"Pt": {"in_the_trajectory": 2.62, "from_a_head-on_collision_of_two_free_atoms": 6.54}}, "where_the_energy_is_at_the_end_eV": {"the_motion_of_all_that_left": 2.77, "the_motion_of_all_that_stayed": 1.55, "potential_energy": 1.58, "taken_up_by_friction": 0.91, "lost_by_the_total's_error": -0.01}, "some_steps": {"columns": ["fs", "the projectile's depth, Å", "its kinetic energy, eV", "its nearest atom, Å", "the slab's kinetic energy, eV", "the potential energy, eV"], "rows": [[1.3, -4.19, 6.87, "Pt 4.45", 0.0, -0.07], [24.0, -3.56, 6.92, "Pt 3.77", 0.0, -0.11], [44.4, -3.0, 6.86, "Pt 3.14", 0.0, -0.05], [65.1, -2.44, 6.31, "Pt 2.54", 0.01, 0.47], [88.9, -1.95, 2.38, "Pt 2.09", 0.78, 3.68], [94.0, -1.91, 1.77, "Pt 2.10", 1.45, 3.62], [129.1, -2.09, 2.42, "Pt 2.89", 1.92, 2.48], [165.1, -2.51, 2.82, "Pt 3.10", 1.93, 2.05], [195.1, -2.89, 2.91, "Pt 3.39", 1.38, 2.5], [225.1, -3.29, 2.9, "Pt 3.73", 1.62, 2.23], [285.1, -4.06, 2.84, "Pt 4.39", 1.77, 1.9], [315.1, -4.44, 2.81, "Pt 4.63", 1.92, 1.64], [357.1, null, null, null, 1.91, 1.45]]}}, "the_hardest_collision": {"about": "The step with the greatest force on the projectile, before anything had left. Its potential energy counts from the slab at rest and the projectile far away, and is a single point in each method on r²SCAN's structures. ", "fs": 88.9, "depth_Å": -1.95, "nearest_atom": "Pt", "distance_Å": 2.09, "r²SCAN_force_eV_per_Å": 15.8, "the_projectile's_kinetic_energy_eV": 2.38, "potential_energy_eV": {"r²SCAN": 3.68, "r²SCAN+rVV10": 3.36, "PBEsol": 3.17, "RPBE": 4.5}, "the_methods'_spread": "1.33 eV, which is 20% of the impact's energy"}, "starting_structure": {"about": "36 atoms at and beneath the first contact, relaxed in r²SCAN. All places are in Cartesian Å, with x and y from the aim, and z from the host's top. The line of flight crosses x = y = 0 at z = 2.00.", "cell": [[14.422, 2.776, 0.0], [-9.615, 11.102, 0.0], [0.0, 0.0, 23.0]], "atoms": ["Pt 0.13 -0.55 0.00", "Pt -2.28 0.84 0.00", "Pt 2.53 -1.93 0.00", "Pt 0.13 -3.32 0.00", "Pt 2.53 3.62 0.00", "Pt -2.28 3.62 0.00", "Pt 4.93 2.23 0.00", "Pt 2.53 -4.71 0.00", "Pt -4.68 2.23 0.00", "Pt 0.13 2.23 0.00", "Pt 2.53 0.84 0.00", "Pt -2.28 -1.93 0.00", "Pt 4.93 -0.55 0.00", "Pt 0.13 5.01 0.00", "Pt -4.68 -0.55 0.00", "Pt -0.67 0.85 -2.33", "Pt 1.73 -0.54 -2.33", "Pt 1.73 2.23 -2.33", "Pt -0.67 -1.93 -2.33", "Pt -0.67 3.62 -2.33", "Pt 4.14 0.85 -2.33", "Pt -3.08 -0.54 -2.33", "Pt 1.73 -3.32 -2.33", "Pt -3.08 2.23 -2.33", "Pt 4.13 -1.93 -2.33", "Pt 1.73 5.01 -2.33", "Pt 4.13 3.62 -2.33", "Pt -3.08 -3.32 -2.33", "Pt -0.67 -4.71 -2.33", "Pt 0.93 0.85 -4.62", "Pt -1.47 -0.54 -4.62", "Pt 0.93 -1.93 -4.62", "Pt -1.48 2.23 -4.62", "Pt 3.33 -0.54 -4.62", "Pt 0.93 3.62 -4.62", "Pt 3.33 2.24 -4.62"]}, "run_times": ["r²SCAN relaxation in VASP (140 atoms): 4,048 s on 32 vCPUs (AMD EPYC).", "single points of a free atom or molecule in VASP, in several spin states (r²SCAN) (1 atoms): 139 s on 16 vCPUs (AMD EPYC).", "a leg of a r²SCAN trajectory in VASP, 2 runs (141 atoms): 2,294 to 12,968 s each on 32 vCPUs (AMD EPYC).", "single points in VASP (r²SCAN, r²SCAN+rVV10, PBEsol, RPBE), 2 runs (140 to 141 atoms): 1,097 to 1,139 s each on 32 vCPUs (Intel Xeon).", "single points of a free atom or molecule in VASP, in several spin states (r²SCAN, r²SCAN+rVV10, PBEsol, RPBE) (1 atoms): 111 s on 16 vCPUs (AMD EPYC).", "r²SCAN single point in VASP, with Bader's charges by critic2 (140 atoms): 1,088 s on 32 vCPUs (Intel Xeon)."]}